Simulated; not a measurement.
{"formula": "KCr2F12", "space_group": "P-1", "property": "Bader charges", "method": {"name": "r²SCAN+U+rVV10 (U = 1 eV on Cr), with Bader's analysis of the density", "program": "our DFT code", "known_error": "In our tests on over 100 crystals, our DFT code's and VASP's mean charges of an element differed by 0.01 e in the median, and by about 0.3 e at most, in perchlorates, where our DFT code's match a calculation with all the electrons."}, "notes": ["Sites are numbered by element in the order of the structure's list, and are given only where an element's atoms differ by 0.05 e or more.", "A Bader charge is not an oxidation state: in a salt it's usually smaller, and in an alloy it also counts how the atoms share the space.", "Our own script averages the atoms' charges, and gives any maximum of the density on a bond between two like atoms of a non-metal or metalloid to those atoms.", "Electrons between the atoms, as in an electride, count as an atom's unless the density has a maximum there.", "The remaining notes are on the crystal's structure and ground state.", "r²SCAN+U+rVV10 can choose the wrong magnetic order, or give one to a crystal that really has none."], "caution": "The crystal's structure or ground state is in some doubt; see the notes after the results.", "structure": {"cell": {"a": 4.725, "b": 4.742, "c": 8.744, "alpha": 101.6, "beta": 91.94, "gamma": 97.87}, "sites": [["K", "1a", 0, 0, 0], ["Cr", "2i", 0.3924, 0.3118, 0.7228], ["F", "2i", 0.1243, 0.4624, 0.8377], ["F", "2i", 0.1763, 0.9745, 0.6912], ["F", "2i", 0.2412, 0.386, 0.5577], ["F", "2i", 0.3349, 0.8336, 0.3772], ["F", "2i", 0.3943, 0.3492, 0.2275], ["F", "2i", 0.4662, 0.7731, 0.1031]], "relaxed_in": "r²SCAN+U+rVV10 (U = 1 eV on Cr)", "starting_structure": "a guess, made by putting other elements into another crystal's structure, and relaxing or resizing it with learned potentials"}, "values": {"mean_charges_e": {"K": 0.93, "Cr": 2.54, "F": -0.5}, "charges_of_unlike_sites_e": {"F1": -0.56, "F2": -0.49, "F3": -0.43, "F4": -0.46, "F5": -0.5, "F6": -0.56}, "mean_basin_volumes_Å3": {"K": 18.0, "Cr": 5.5, "F": 13.4}}, "ground_state": {"method": "r²SCAN+U+rVV10", "program": "our DFT code", "energy_above_hull_meV_per_atom": 12, "magnetic_order": "ferromagnetic", "kind_of_order_is_decided_in_this_method": false}, "notes_on_the_results": {"notes": ["The remaining notes are on the crystal's structure and ground state.", "The crystal's relaxation began in space group P1 with 15 atoms in the primitive cell, and ended within 0.03 Å of the higher symmetry of space group P-1.", "The magnetic order is undecided, since the lowest states are too close to rank with confidence.", "The ground state's Fermi level lies about 0.2 eV above a gap of about 1.4 eV, with 1 electron between them for every 15 atoms.", "The crystal comes out as a metal with its U, which suits insulators: a U favours moments, and an order of charges or orbitals that would open a gap can be missed."]}, "run_times": {"this_property": ["Our DFT code, r²SCAN+U+rVV10 single point with Bader charges (15 atoms, 528 k-points, spin-polarised): 2.7 min on 16 vCPUs (Intel Xeon)."]}}